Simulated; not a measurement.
{"property": "hyperfine couplings of a paramagnetic defect, as ESR and ENDOR would see them", "host": "α-Al₂O₃", "formula": "Al2O3", "defect": "La on a site of Al next to an interstitial H", "symbol": "La_Al–H_i", "charge": 0, "spin_S": "1/2", "method": "Every coupling is calculated by DFT, and not measured, in the plane-wave PAW program VASP 6.6.1 (a patched build), with the tensors as in Szász, Hornos, Marsman and Gali (Phys. Rev. B 88, 075202). Each is under its method's name: the screened hybrid HSE06; DD-PBE0, an unscreened hybrid with a share of 1/ε∞ = 0.322 of exact exchange (with ε∞ from r²SCAN in our DFT code); the meta-GGA r²SCAN; or the GGA PBEsol. With less exact exchange a trapped carrier tends to spread further. The cell has 190 sites, on r²SCAN's lattice from our DFT code, with the Γ point alone, a cutoff of 400 eV and the PAW files Al_GW, H, La_GW and O. The starting structure and the spin came from an earlier search over sites, shapes and spins, in r²SCAN and HSE06 in our DFT code. HSE06 relaxed it at that spin, aiming at forces under 0.05 eV/Å. Each method was then made self-consistent at that one structure and spin, from HSE06's orbitals. The contact term includes VASP's perturbative term for the core's polarisation at O, which VASP finds with a GGA's potential in every method. It leaves out the frozen core's polarisation at Al and La. No quadrupole coupling is given for La, as the field gradient there depends too much on the PAW file or on spin–orbit coupling. The calculation is scalar-relativistic, with no spin–orbit coupling, and so has no g shift and no orbital term. It has no vibrations either. Nuclear spins, moments and abundances are from EasySpin's table, after Stone (IAEA INDC(NDS)-0658 and 0650).", "lab_check": "For nuclei other than transition-metal guests' own, the method passed its check against 73 measured couplings of 45 centres: HSE06's median error in a coupling's size was 7%, with 65 within 30%. DD-PBE0's was 7%, r²SCAN's 10% and PBEsol's 19%. HSE06's median error in 16 measured quadrupole couplings' sizes was 8%, and 58 of 71 centres had the point group of their source's model. Signs weren't checked, and many of the measured values were read from abstracts or from others' tables. Another 8 measured centres have no finished calculation.", "known_error": "In tests in HSE06 on a few centres, the largest coupling of the atom with the most spin changed by up to 7% in a cell twice as large (5 centres, in SiC, AlN, Si₃N₄ and HfO₂), by up to 3% with a higher cutoff and finer grids (9 centres), and by under 1% when relaxed further (10). In the first two of those tests, weaker couplings changed by up to 11% and 6%. All of those were at the Γ point. For five more centres in smaller cells of InGaZnO₄, In₂O₃ and ZnO, three of them at a mean-value point, the higher cutoff and finer grids changed none by over 4%. In narrower gaps the spin reaches further, and the errors are larger: for Se⁺ in Si, in PBEsol, 512 sites on a mesh changed the nearest Si's coupling by about 20%, and a weaker one by over a factor of two. Each PAW file was tested on a few small radicals or free ions, against all-electron X2C in PySCF in the same functional, with the coupling's operator by our own code. Each isotope below has VASP's error in a for the worst test with s-like spin, and for the worst with pure p or d spin, whose a comes from polarisation alone, where there was such a test. Those errors are percentages of the all-electron HSE06 value, and a positive one lies on the side away from zero. With p or d spin, much of r²SCAN's and PBEsol's difference from HSE06 in a is this error in the core's treatment, so b and the atoms' spins compare the functionals more fairly. The field gradients weren't tested in that way. Quadrupole couplings of B, Zn, Ga, Ge and In may be somewhat off. Searching 61 defects again, with three times the random moves, found a lower state at 7 of their 183 stable charges (4%).", "definitions": "Couplings are for H = S·A·I, with the state's whole spin S, and include the sign of the isotope's magnetic moment. The isotropic part a is the contact term. The axial part b is half of the dipolar principal value of largest size, so an axial tensor has a + 2b along its axis and a − b across it. At g = 2, 28.0 MHz splits a line by 1 mT. Vzz is the electric field gradient's principal value of largest size, and η is |Vxx − Vyy|/|Vzz|. In the methods other than HSE06, b and Vzz are from the principal values whose axes lie nearest to HSE06's. An atom's spin is the net spin, in electrons, of all the space that is nearer to it than to any other atom, so a vacancy's is shared among its neighbours. The parts by angular momentum are those within its PAW sphere, which misses much of a diffuse orbital and can take in some of a neighbour's. Places are in Å from the defect's middle. They and the axes are in the Cartesian frame of the primitive cell below. A small v is a vacancy.", "notes": ["In the search this charge was never the lowest, at any Fermi level in the gap, so it would be seen only out of equilibrium, as after light or irradiation.", "The quadrupole coupling of Al may be somewhat too small, through its PAW file."], "structure_in_HSE06": {"in_words": "One La lies 0.53 Å from a 6-fold site of Al, with 9 O at 2.14 to 2.89 Å and 1 H at 2.82 Å. One H lies between the sites, with 2 Al at 1.90 to 2.02 Å and 6 O at 1.97 to 2.15 Å. Those two atoms are 2.82 Å apart.", "atoms_as_element_x_y_z_spin": ["La -1.15 -0.69 0.41 0.00", "H 1.15 0.69 -0.41 0.66", "Al 1.21 0.68 -2.30 0.00", "O 0.95 -0.86 0.79 0.05", "O 0.27 2.07 0.74 0.06", "O -0.49 0.68 -1.56 0.07", "O 1.98 2.19 -1.47 0.06", "Al 1.34 0.73 1.60 0.00", "O 2.20 -0.74 -1.49 0.05", "O -2.30 -2.47 0.74 0.00", "O -2.12 1.19 0.74 0.00", "O 2.97 0.80 0.74 0.03", "O -0.34 -2.00 -1.51 0.00", "O -2.70 -0.76 -1.52 0.00"]}, "spin_on_all_atoms_by_element": {"HSE06": {"Al": 0.02, "H": 0.66, "La": 0.0, "O": 0.33}, "DD-PBE0": {"Al": 0.02, "H": 0.67, "La": 0.0, "O": 0.32}, "r²SCAN": {"Al": 0.02, "H": 0.65, "La": 0.0, "O": 0.33}, "PBEsol": {"Al": 0.03, "H": 0.61, "La": 0.0, "O": 0.36}}, "isotopes": {"¹H": {"I": "1/2", "γ/2π_MHz/T": 42.577, "natural_abundance_percent": 99.9885, "tests_on_radicals": {"with s-like spin": {"all_electron_a_in_HSE06_MHz": 1440, "VASP's_error_percent": {"HSE06": 0, "r²SCAN": 1, "PBEsol": 0}}}}, "¹³⁹La": {"I": "7/2", "γ/2π_MHz/T": 6.061, "Q_barn": 0.2, "natural_abundance_percent": 99.91, "tests_on_radicals": {"with pure d spin": "none", "with s-like spin": {"all_electron_a_in_HSE06_MHz": 2920, "VASP's_error_percent": {"HSE06": -8, "r²SCAN": -11, "PBEsol": -17}}, "VASP's_error_in_b_in_HSE06_percent": -2}}, "¹⁷O": {"I": "5/2", "γ/2π_MHz/T": -5.774, "Q_barn": -0.0256, "natural_abundance_percent": 0.038, "tests_on_radicals": {"with s-like spin": {"all_electron_a_in_HSE06_MHz": -275, "VASP's_error_percent": {"HSE06": 3, "r²SCAN": 15, "PBEsol": 6}}, "with pure p spin": {"all_electron_a_in_HSE06_MHz": -58.8, "VASP's_error_percent": {"HSE06": 5, "r²SCAN": 69, "PBEsol": 19}}, "VASP's_error_in_b_in_HSE06_percent": 2}}, "²⁷Al": {"I": "5/2", "γ/2π_MHz/T": 11.103, "Q_barn": 0.1466, "natural_abundance_percent": 100.0, "tests_on_radicals": {"with s-like spin": {"all_electron_a_in_HSE06_MHz": 640, "VASP's_error_percent": {"HSE06": -1, "r²SCAN": -5, "PBEsol": 0}}, "with pure p spin": {"all_electron_a_in_HSE06_MHz": -118, "VASP's_error_percent": {"HSE06": 4, "r²SCAN": 11, "PBEsol": -4}}, "VASP's_error_in_b_in_HSE06_percent": 0}}}, "about_the_shells": "No symmetry was imposed on the runs. The approximate point group has those of the crystal's operations that keep the nearby atoms within 0.07 Å (0.2 Å in a flexible network, if its bonds match), and the main spins and their couplings within 15%, in HSE06 or on a mesh if one was run. Spins and tensors are averaged over it, since the supercell and its k-point often have less symmetry than the defect. Where they split like nuclei by more than that, the group found is too low. A shell is the nuclei of one element that lie about as far from the defect's middle and whose principal values match within about 5% of the largest, by symmetry or by chance. Its values are their mean, and its place, neighbours and axis are those of one of them. Only the defect's own atoms, those with the most spin and the most strongly coupled are given, and none that lies nearly as close to the defect's image in the next cell. The values are for one frozen structure, whose spin can be gathered on fewer atoms than ESR finds. A real centre that hops or tunnels between like distortions shows their average, and one on another of the host's sites may differ.", "approximate_point_group": "C1", "shells": [{"nucleus": "¹H", "count": 1, "role": "the defect's own and the one with the most spin in HSE06", "place_Å": "1.15 0.69 -0.41", "neighbours": "2 Al at 1.90 to 2.02 Å, 6 O at 1.97 to 2.15 Å and 1 La at 2.82 Å", "spin_on_each_atom": {"HSE06": 0.658, "DD-PBE0": 0.667, "r²SCAN": 0.652, "PBEsol": 0.608}, "spin_in_its_sphere_in_HSE06": {"s": 0.365, "p": 0.001}, "isotropic_a_MHz": {"HSE06": 1404, "DD-PBE0": 1425, "r²SCAN": 1429, "PBEsol": 1260}, "axial_b_MHz": {"HSE06": 7.2, "DD-PBE0": 7.23, "r²SCAN": 7.4, "PBEsol": 7.12}, "principal_values_in_HSE06_MHz": [1419, 1400, 1395], "axis_of_b_in_HSE06": "-0.01 0.09 1.00"}, {"nucleus": "¹³⁹La", "count": 1, "role": "the defect's own", "place_Å": "-1.15 -0.69 0.41", "from_the_nearest_atom_with_the_most_spin_Å": 2.82, "neighbours": "9 O at 2.14 to 2.89 Å and 1 H at 2.82 Å", "spin_on_each_atom": {"HSE06": -0.003, "DD-PBE0": -0.003, "r²SCAN": -0.003, "PBEsol": -0.002}, "spin_in_its_sphere_in_HSE06": {"d": -0.002, "f": -0.001}, "isotropic_a_MHz": {"HSE06": -11.1, "DD-PBE0": -11.6, "r²SCAN": -13.8, "PBEsol": -9.33}, "axial_b_MHz": {"HSE06": -0.81, "DD-PBE0": -0.89, "r²SCAN": -0.92, "PBEsol": -0.67}, "principal_values_in_HSE06_MHz": [-12.8, -10.6, -10.1], "axis_of_b_in_HSE06": "0.38 0.85 -0.37"}, {"nucleus": "¹⁷O", "count": 1, "place_Å": "-0.49 0.68 -1.56", "from_the_nearest_atom_with_the_most_spin_Å": 2.01, "neighbours": "3 Al at 1.86 to 1.92 Å, 1 H at 2.01 Å and 1 La at 2.49 Å", "spin_on_each_atom": {"HSE06": 0.073, "DD-PBE0": 0.072, "r²SCAN": 0.076, "PBEsol": 0.08}, "spin_in_its_sphere_in_HSE06": {"s": 0.006, "p": 0.062}, "isotropic_a_MHz": {"HSE06": -51.4, "DD-PBE0": -52.8, "r²SCAN": -54.9, "PBEsol": -48.1}, "core's_part_of_a_in_HSE06_MHz": 10.3, "axial_b_MHz": {"HSE06": -13.4, "DD-PBE0": -13.3, "r²SCAN": -14.0, "PBEsol": -13.7}, "principal_values_in_HSE06_MHz": [-78.2, -38.0, -38.0], "axis_of_b_in_HSE06": "0.82 -0.12 0.56", "quadrupole_coupling_eQVzz/h_MHz": {"HSE06": 2.96, "DD-PBE0": 2.99, "r²SCAN": 2.85, "PBEsol": 2.7}, "η_in_HSE06": 0.79}, {"nucleus": "¹⁷O", "count": 1, "place_Å": "0.95 -0.86 0.79", "from_the_nearest_atom_with_the_most_spin_Å": 1.97, "neighbours": "3 Al at 1.82 to 1.94 Å, 1 H at 1.97 Å and 1 La at 2.15 Å", "spin_on_each_atom": {"HSE06": 0.049, "DD-PBE0": 0.048, "r²SCAN": 0.049, "PBEsol": 0.052}, "spin_in_its_sphere_in_HSE06": {"s": 0.006, "p": 0.038}, "isotropic_a_MHz": {"HSE06": -50.8, "DD-PBE0": -51.8, "r²SCAN": -53.6, "PBEsol": -48.5}, "core's_part_of_a_in_HSE06_MHz": 5.95, "axial_b_MHz": {"HSE06": -8.59, "DD-PBE0": -8.6, "r²SCAN": -8.83, "PBEsol": -8.61}, "principal_values_in_HSE06_MHz": [-68.0, -42.3, -42.2], "axis_of_b_in_HSE06": "0.07 0.82 -0.56", "quadrupole_coupling_eQVzz/h_MHz": {"HSE06": 3.76, "DD-PBE0": 3.79, "r²SCAN": 3.68, "PBEsol": 3.63}, "η_in_HSE06": 0.58}, {"nucleus": "¹⁷O", "count": 1, "place_Å": "0.27 2.07 0.74", "from_the_nearest_atom_with_the_most_spin_Å": 2.0, "neighbours": "4 Al at 1.88 to 2.02 Å and 1 H at 2.00 Å", "spin_on_each_atom": {"HSE06": 0.056, "DD-PBE0": 0.056, "r²SCAN": 0.057, "PBEsol": 0.06}, "spin_in_its_sphere_in_HSE06": {"s": 0.005, "p": 0.046}, "isotropic_a_MHz": {"HSE06": -45.8, "DD-PBE0": -46.9, "r²SCAN": -48.7, "PBEsol": -44.0}, "core's_part_of_a_in_HSE06_MHz": 7.6, "axial_b_MHz": {"HSE06": -10.2, "DD-PBE0": -10.2, "r²SCAN": -10.5, "PBEsol": -10.3}, "principal_values_in_HSE06_MHz": [-66.3, -35.6, -35.5], "axis_of_b_in_HSE06": "-0.43 0.77 0.47", "quadrupole_coupling_eQVzz/h_MHz": {"HSE06": 2.15, "DD-PBE0": 2.17, "r²SCAN": 2.07, "PBEsol": 1.96}, "η_in_HSE06": 0.31}, {"nucleus": "¹⁷O", "count": 1, "place_Å": "1.98 2.19 -1.47", "from_the_nearest_atom_with_the_most_spin_Å": 2.02, "neighbours": "4 Al at 1.87 to 1.97 Å and 1 H at 2.02 Å", "spin_on_each_atom": {"HSE06": 0.056, "DD-PBE0": 0.055, "r²SCAN": 0.058, "PBEsol": 0.06}, "spin_in_its_sphere_in_HSE06": {"s": 0.005, "p": 0.046}, "isotropic_a_MHz": {"HSE06": -42.9, "DD-PBE0": -44.0, "r²SCAN": -45.6, "PBEsol": -40.2}, "core's_part_of_a_in_HSE06_MHz": 7.68, "axial_b_MHz": {"HSE06": -10.3, "DD-PBE0": -10.3, "r²SCAN": -10.7, "PBEsol": -10.4}, "principal_values_in_HSE06_MHz": [-63.5, -32.6, -32.5], "axis_of_b_in_HSE06": "0.44 0.77 -0.46", "quadrupole_coupling_eQVzz/h_MHz": {"HSE06": 2.32, "DD-PBE0": 2.34, "r²SCAN": 2.23, "PBEsol": 2.11}, "η_in_HSE06": 0.55}, {"nucleus": "¹⁷O", "count": 1, "place_Å": "2.20 -0.74 -1.49", "from_the_nearest_atom_with_the_most_spin_Å": 2.08, "neighbours": "4 Al at 1.85 to 1.98 Å and 1 H at 2.08 Å", "spin_on_each_atom": {"HSE06": 0.045, "DD-PBE0": 0.045, "r²SCAN": 0.046, "PBEsol": 0.049}, "spin_in_its_sphere_in_HSE06": {"s": 0.004, "p": 0.037}, "isotropic_a_MHz": {"HSE06": -34.9, "DD-PBE0": -35.8, "r²SCAN": -37.3, "PBEsol": -33.0}, "core's_part_of_a_in_HSE06_MHz": 6.1, "axial_b_MHz": {"HSE06": -8.35, "DD-PBE0": -8.33, "r²SCAN": -8.63, "PBEsol": -8.41}, "principal_values_in_HSE06_MHz": [-51.6, -26.6, -26.5], "axis_of_b_in_HSE06": "-0.50 0.77 0.40", "quadrupole_coupling_eQVzz/h_MHz": {"HSE06": 2.23, "DD-PBE0": 2.25, "r²SCAN": 2.15, "PBEsol": 2.04}, "η_in_HSE06": 0.68}, {"nucleus": "²⁷Al", "count": 1, "place_Å": "1.21 0.68 -2.30", "from_the_nearest_atom_with_the_most_spin_Å": 1.9, "neighbours": "6 O at 1.86 to 1.98 Å and 1 H at 1.90 Å", "spin_on_each_atom": {"HSE06": 0.004, "DD-PBE0": 0.003, "r²SCAN": 0.002, "PBEsol": 0.007}, "spin_in_its_sphere_in_HSE06": {"s": -0.003, "d": 0.007}, "isotropic_a_MHz": {"HSE06": -29.3, "DD-PBE0": -30.5, "r²SCAN": -29.8, "PBEsol": -16.9}, "axial_b_MHz": {"HSE06": 3.33, "DD-PBE0": 3.35, "r²SCAN": 3.07, "PBEsol": 3.51}, "principal_values_in_HSE06_MHz": [-32.7, -32.6, -22.6], "axis_of_b_in_HSE06": "0.00 -0.02 1.00", "quadrupole_coupling_eQVzz/h_MHz": {"HSE06": 2.26, "DD-PBE0": 2.3, "r²SCAN": 2.15, "PBEsol": 2.11}, "η_in_HSE06": 0.87}], "agreement_between_methods": {"about": "Each is against HSE06. The overlap is 1 − Σ|s − s′|/Σ(|s| + |s′|) over all atoms, and is 1 where their spins are the same. The counts and the mean are over the shells above that have a principal value of 5 MHz or more in HSE06, and the mean is of the changes' sizes, in the principal value whose axis lies nearest to that of HSE06's largest.", "DD-PBE0": {"overlap_of_the_atoms'_spins": 0.99, "shells_with_the_same_sign_of_a": "8 of 8", "same_strongest_shell": true, "mean_change_in_the_largest_principal_value_percent": 2}, "r²SCAN": {"overlap_of_the_atoms'_spins": 0.99, "shells_with_the_same_sign_of_a": "8 of 8", "same_strongest_shell": true, "mean_change_in_the_largest_principal_value_percent": 6}, "PBEsol": {"overlap_of_the_atoms'_spins": 0.95, "shells_with_the_same_sign_of_a": "8 of 8", "same_strongest_shell": true, "mean_change_in_the_largest_principal_value_percent": 10}}, "host_crystal": {"space_group": "R-3c", "primitive_cell_Å": ["-4.7596 0.0000 0.0000", "2.3798 -4.1219 0.0000", "-2.3798 1.3740 4.3321"], "supercell_matrix": [[-2, -3, -1], [0, 2, -1], [3, 0, -1]], "nearest_image_Å": 12.7}, "run_times": ["a rough start in PBEsol or PBEsol+U, an HSE06 relaxation, and the couplings in HSE06 and then in the three other methods, in VASP (191 atoms): 5,582 s on 16 vCPUs (AMD EPYC)."]}